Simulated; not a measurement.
{"step": "Ti(NH)F2* → TiF2* + NH*", "face": "TiN(100)", "about": "Part of a network of reactions for the thermal atomic layer deposition of TiN on itself. The slab was cut from the crystal at rev-vdW-DF2's lattice (a = 4.230 Å), and is 6.4 Å thick, with its lowest 50% of atoms held and N and Ti outermost. In rev-vdW-DF2 it had the lowest surface energy of 6 endings with the film's own formula, of 6 low-index faces that aren't polar, each in its smallest cell. In rev-vdW-DF2's tests of this slab with Cl, CO and an adatom, a finer k-mesh than the energies' moved an energy of adsorption by up to 0.03 eV (1.4%), a wider cell (where the site was the same) by 0.010 eV (0.5%), and more held layers by 0.12 eV (6.2%), where the percentages are of those energies' mean size. Its low work function can bring the program's warning of density in the vacuum, but 7.5 Å more vacuum moved the energies of NH₃, NH₂ and Br by under 0.001 eV (0.1% of their binding). Vibrations are taken on a rigid slab, so by the reduced mass the stretch of a bond to one of its N, other than H's, can be a quarter or more too low.", "method": "Plane-wave PAW DFT in our DFT code. rev-vdW-DF2 made the structures and vibrations, from starts that learned potentials proposed, and r²SCAN+rVV10, optB88-vdW and RPBE are single points on those structures. optB88-vdW is close kin to rev-vdW-DF2, so their agreement shows little, and RPBE has no dispersion, so it binds large fragments too weakly. A star marks what is adsorbed. Each fragment is alone in its cell on a clean face, where a film that grows is crowded and rough. Energies are electronic, with no zero-point energy unless they say so. The slab is Ti48N48, with its lowest 48 atoms held, in a cell of 1.07 nm² by 22.5 Å, with a dipole correction. Its k-mesh is 2×2 shifted for structures and 3×3 for energies, which are extrapolated from a Gaussian smearing of 0.2 eV. Each energy had a search for lower electronic states. rev-vdW-DF2's also tested for a magnet, and the other methods have spin only where it found one. Wavenumbers are with the slab held still, so by the reduced mass the stretch of a bond to one of its atoms is too low, by up to about half where that atom is much the lighter. Reactants and products are each at their lowest found, and apart, from runs that aren't among those timed here. Atoms count as bonded within 1.22 times the sum of their covalent radii plus 0.1 Å, and hollows of different stacking aren't told apart.", "search": "The learned potential PET-MAD began 18 scans and 40 guesses with the bonds half made, and refined the lowest, which it also tried at 24 other places. Another learned potential climbed from 32 copies of the lowest tops. DFT tried 3 of the lowest paths, and a lower one may exist. Moves between sites and conformers are taken to be faster than the step. One calculator jumped between all these structures, which is the likely cause of any warning on its trajectory's energy.", "known_errors": ["Against 15 barriers of small molecules on Ru, Rh, Ir and NiAl, derived from measurements (three are those of functionals that match molecular beams, one of them RPBE), the mean absolute error was 0.41 eV (46% of the mean size) in rev-vdW-DF2, 0.50 (55%) in r²SCAN+rVV10, 0.35 (39%) in optB88-vdW and 0.16 (18%) in RPBE. On average rev-vdW-DF2 put the 7 from the gas 0.56 eV (77%) too low, the 5 splittings on the surface 0.29 eV (31%) too low and the 3 recombinations 0.28 eV (22%) too high. In rev-vdW-DF2, 29 differences between them of over 0.2 eV (0.87 on average) were 58% off, and 86% had the right sign. So rev-vdW-DF2 missed our pass mark (0.2 eV and 25%, with differences under 50% off and 85% right in sign). RPBE met it. Trends between faces are barely tested. No measured case had a halogen, a precursor or a large ligand, or was on Mo or a silicide.", "In all 26 whole reactions that were checked against tabulated enthalpies (of metal halides, carbonyls and RuO₄), all four methods put the way from the gaseous precursor to the film too far uphill, by a mean 1.6 to 1.9 eV a molecule (47% to 57% of the mean size). Their spread doesn't show this error, and how it's shared among the steps is unknown.", "A random 162 steps were searched again on PET-MAD alone, about three times as hard and from another seed. In rev-vdW-DF2 its top was over 0.1 eV lower (about 14% of a typical barrier) in 24, and that much higher in 11. Only 10 of the lower ones were converged saddles that lead to the products, and those were at most 0.5 eV lower.", "As a test of the program alone, VASP made r²SCAN+rVV10 single points on the same structures for 1099 steps of smaller fragments without spin. Its barriers differed from our DFT code's by a mean 0.004 eV (0.6% of their mean size), and by at most 0.03."], "outcome": "The top is a saddle that was converged on DFT's forces, with a negative curvature along its mode. DFT relaxations from its two sides gave the structures before and after it. Those could stop at 0.05 eV/Å, so either may be a shelf and no true minimum.", "top_above_the_reactants_eV": {"rev-vdW-DF2": 2.48, "r²SCAN+rVV10": 2.45, "optB88-vdW": 2.4, "RPBE": 2.67, "range": "0.27 eV, 11% of their mean size (0.08 eV without RPBE)"}, "reaction_energy_eV": {"rev-vdW-DF2": 1.77, "r²SCAN+rVV10": 1.68, "optB88-vdW": 1.66, "RPBE": 1.76, "range": "0.11 eV, 6% of their mean size (0.11 eV without RPBE)", "signs": "agree"}, "rates": {"about": "By transition-state theory, at kT/h over the highest in free energy of the top and the two sides, with no tunnelling, diffusion or count of equivalent paths. Where two fragments meet, a constant is per site, and is to be multiplied by both coverages. The adsorbate's atoms vibrate harmonically on a rigid slab, with imaginary modes and those under 50 cm⁻¹ raised to that, which understates the entropy of what is loosely bound.", "°C": [200, 300, 400], "forward": {"rev-vdW-DF2_zero_point_change_to_the_top_eV": -0.02, "rev-vdW-DF2_prefactor_over_the_top_at_300_°C_per_s": "1.1e+12", "log10_rate_constant_per_s": {"rev-vdW-DF2": [-14.2, -9.6, -6.4], "r²SCAN+rVV10": [-13.9, -9.4, -6.2], "optB88-vdW": [-13.4, -9.0, -5.8], "RPBE": [-16.3, -11.3, -7.9], "range": [2.9, 2.3, 2.1], "range_without_RPBE": [0.8, 0.6, 0.6]}}, "backward": {"rev-vdW-DF2_zero_point_change_to_the_top_eV": -0.01, "rev-vdW-DF2_prefactor_over_the_top_at_300_°C_per_s": "1.5e+12", "log10_rate_constant_per_s": {"rev-vdW-DF2": [4.8, 6.1, 7.0], "r²SCAN+rVV10": [4.1, 5.5, 6.5], "optB88-vdW": [4.4, 5.7, 6.7], "RPBE": [2.5, 4.2, 5.4], "range": [2.3, 1.9, 1.6], "range_without_RPBE": [0.7, 0.6, 0.5]}}}, "in_rev-vdW-DF2": {"apart": {"Ti(NH)F2*": "Ti to 1 N and 4 Ti; F to 1 Ti; N to 1 Ti", "TiF2*": "Ti to 1 N and 4 Ti; F to 1 Ti (×2)", "NH*": "N to 1 Ti"}, "along_the_path": {"before": {"eV_against_the_top_on_the_structures_mesh": -2.54, "parting_Ti1–N4_Å": 1.81, "bonded": "Ti to 1 N and 4 Ti; F to 1 Ti; N to 1 Ti"}, "top": {"eV_against_the_top_on_the_structures_mesh": 0.0, "parting_Ti1–N4_Å": 3.06, "bonded": "Ti to 1 N and 4 Ti; F to 1 Ti (×2); N to 2 Ti"}, "after": {"eV_against_the_top_on_the_structures_mesh": -0.06, "parting_Ti1–N4_Å": 3.57, "bonded": "Ti to 1 N and 4 Ti; F to 1 Ti (×2); N to 2 Ti"}}, "at_the_top": {"bonds_to_the_slab_Å": {"Ti1–N(s)": [1.87], "Ti1–Ti(s)": [2.67, 2.91, 2.99, 3.22], "F2–Ti(s)": [2.26], "F3–Ti(s)": [2.15], "N4–Ti(s)": [1.95, 2.25]}, "own_bonds_Å": {"Ti1–F2": 1.9, "Ti1–F3": 1.92, "N4–H5": 1.03}, "bader_charge_e": -0.94, "bader_charges_e": {"Ti1": 1.5, "F2": -0.75, "F3": -0.75, "N4": -1.22, "H5": 0.28}, "work_function_eV": {"clean": 3.17, "with_it": 3.69}, "d_band_centre_of_the_bonded_atoms_when_clean_eV": 0.79, "largest_move_of_a_slab_atom_Å": 0.41, "wavenumbers_cm-1": "99i 130 140 156 184 198 247 280 342 480 492 563 626 704 3258", "structure_Å": "Ti1 0.00 0.00 1.86; F2 0.16 -1.87 2.17; F3 -0.66 1.79 2.06; N4 2.60 1.61 1.72; H5 3.31 1.11 2.28; Ti(s) -2.48 -0.59 -0.12; Ti(s) -0.78 2.03 -0.07; Ti(s) 1.89 0.34 0.01; Ti(s) 0.12 -2.30 -0.05; N(s) -0.30 -0.13 0.02; Ti(s) 3.33 2.66 0.24"}}, "run_times": ["a search for a fragment's poses with the learned potential PET-MAD (101 atoms): 326 s on 16 vCPUs (AMD EPYC).", "a search for a step's saddles with the learned potential PET-MAD (101 atoms): 700 s on 16 vCPUs (Intel Xeon).", "rev-vdW-DF2 search for a saddle and its ends in our DFT code, with the learned potential PET-MAD choosing the steps (101 atoms): 4,512 s on 16 vCPUs (Intel Xeon).", "rev-vdW-DF2 relaxation of a slab in our DFT code (96 atoms): 72 s on 16 vCPUs (Intel Xeon).", "rev-vdW-DF2 single point on a slab in our DFT code, with a search for lower electronic states, 2 runs (96 atoms): 50 to 317 s each on 16 vCPUs (AMD EPYC, Intel Xeon).", "r²SCAN+rVV10 single point on a slab in our DFT code, with a search for lower electronic states, 2 runs (96 to 101 atoms): 131 to 515 s each on 16 vCPUs (AMD EPYC, Intel Xeon).", "optB88-vdW single point on a slab in our DFT code, with a search for lower electronic states, 2 runs (96 to 101 atoms): 48 to 105 s each on 16 vCPUs (AMD EPYC, Intel Xeon).", "RPBE single point on a slab in our DFT code, with a search for lower electronic states, 2 runs (96 to 101 atoms): 47 to 70 s each on 16 vCPUs (Intel Xeon).", "searches for saddles and their ends with a learned potential, and not DFT (101 atoms): 19 s on one shared H100.", "rev-vdW-DF2 single point on a slab in our DFT code, with a search for lower electronic states (101 atoms): 445 s on 32 vCPUs (Intel Xeon).", "rev-vdW-DF2 force constants of an adsorbate by finite differences in our DFT code (101 atoms): 1,167 s on 16 vCPUs (AMD EPYC)."]}